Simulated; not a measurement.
{"formula": "SrIrAs", "space_group": "P2_13", "property": "plasma frequency and Fermi velocity", "method": {"name": "r²SCAN", "program": "The DFT code and BoltzTraP2 26.3.1", "known_error": "In our tests on 28 metals, its plasma frequencies missed the measured ones by 13% in the median and were mostly too high, most of all in the magnets Fe and FeSn, at 1.7 and 2.6 times the measured."}, "notes": ["BoltzTraP2 interpolated the bands from 121 irreducible k-points. The sums over the Fermi surface are at 300 K, without spin–orbit coupling. The plasma frequency is Drude's, unscreened. All electrons are taken to have one mean free path λ, which isn't calculated. Correlations that make electrons heavier are left out."], "values": {"plasma_frequency_eV": 2.57, "rms_fermi_velocity_1e5_m_per_s": 5.31, "resistivity_times_mean_free_path_1e-16_ohm_m2": 39.7}, "structure": {"cell": {"a": 6.541}, "sites": [["Sr", "4a", 0.1254, 0.1254, 0.1254], ["Ir", "4a", 0.8365, 0.8365, 0.8365], ["As", "4a", 0.4146, 0.4146, 0.4146]], "relaxed_in": "r²SCAN", "starting_structure": "a calculated one, made by putting other elements into a structure from the Materials Project or the Crystallography Open Database and relaxing it with the learned potential PET-OMat"}, "ground_state": {"method": "r²SCAN", "program": "dft", "energy_above_hull_meV_per_atom": 0, "magnetic_order": "none"}, "notes_on_the_results": {"notes": ["On their own k-mesh, these sums have 0.21 states per eV and atom at the Fermi level."]}, "run_times": {"this_property": ["r²SCAN single point with band energies (12 atoms, 250 k-points, bands at 22 k-points): 27 s on 4 vCPUs (AMD EPYC).", "r²SCAN single point with band energies, 4 runs (12 atoms, 250 k-points): from 12 s (bands at 48 k-points) to 60 s (bands at 320 k-points) on 16 vCPUs, summing to 2.2 min.", "BoltzTraP2, band interpolation and Boltzmann transport, 3 runs (12 atoms, 5 bands): from 2 s (121 irreducible k-points) to 3 s (48 irreducible k-points) on 4 vCPUs (AMD EPYC), summing to 8 s.", "Together these used 38 vCPU-minutes."]}}